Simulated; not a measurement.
{"formula": "LiBa2ReN4", "space_group": "P2_1/m", "property": "large polarons", "method": {"name": "r²SCAN, by Fröhlich's model and Feynman's solution of it, from the band masses, the Born charges and the vibrations at Γ", "program": "dft", "known_error": "In our tests on six simple semiconductors and halides, the electrons' coupling lay within 20% of the value that follows from measurements in five (listed by Devreese, arXiv:cond-mat/0004497) and was half of it in CuCl (whose measured phonon we took from memory), and holes, edges of d or f bands and compounds of Pb, Bi or Po weren't tested."}, "notes": ["Spin–orbit coupling is left out. Where an edge is made of the levels of Re, other than s levels, it can change that carrier's mass severalfold, and the other values change with the mass.", "Masses are in electron masses, at the polar phonons' energy from each band edge, and α is the Fröhlich coupling. The model leaves out short-range forces, which can trap a carrier whatever its α.", "Here k is in the reciprocal vectors of the cell that is given.", "The remaining notes are on the crystal's structure and ground state.", "The gap in r²SCAN is typically 20 to 30% too narrow, by our tests."], "values": {"electron_frohlich_coupling": 2.32, "electron_polaron_binding_meV": 92, "electron_polaron_mass_m_e": 1.2, "hole_frohlich_coupling": 5.47, "hole_polaron_binding_meV": 231, "hole_polaron_mass_m_e": null, "mean_longitudinal_polar_phonon_meV": 39}, "structure": {"cell": {"a": 6.54, "b": 6.002, "c": 7.485, "beta": 109.71}, "sites": [["Li", "2e", 0.15, 0.25, 0.3644], ["Ba", "2e", 0.6912, 0.25, 0.4217], ["Ba", "2e", 0.7647, 0.25, 0.946], ["Re", "2e", 0.2073, 0.25, 0.7861], ["N", "2e", 0.3727, 0.25, 0.0337], ["N", "2e", 0.3793, 0.25, 0.6343], ["N", "4f", 0.032, 0.0077, 0.7347]], "relaxed_in": "r²SCAN", "starting_structure": "a calculated one from the Materials Project"}, "ground_state": {"method": "r²SCAN", "program": "dft", "energy_above_hull_meV_per_atom": 0, "magnetic_order": "none"}, "notes_on_the_results": {"notes": ["ε∞ is 4.93 and ε₀ is 13.5, and 1/ε∞ − 1/ε₀, as a mean over directions, is 0.128. The longitudinal polar modes that screen most lie between 17 and 110 meV. One mean stands for them only roughly.", "Electrons, at Γ: the conductivity mass is 0.71, and α uses ⟨√m⟩² = 0.82. Summed over the polar modes, α is 2.32, and with a mean phonon of 39 meV the length √(ħ/2mω) is 11.0 Å. The polaron is bound by 92.5 meV, and its mass is 1.2. With the band's anisotropy, the coupling adds to the polaron's mass, to first order, as α = 2.73 would in a round band. By direction and band, the masses run from about 0.43 to 2.9 or more, so one mass stands for them only roughly.", "Holes, at a point near k = (0.32, 0, −0.25): the conductivity mass is 4.1, and α uses ⟨√m⟩² = 4.5. Summed over the polar modes, α is 5.47, and with a mean phonon of 39 meV the length √(ħ/2mω) is 4.7 Å. The polaron is bound by 231 meV, and its mass is 39. With the band's anisotropy, the coupling adds to the polaron's mass, to first order, as α = 7.23 would in a round band. By direction and band, the masses run from about 2.0 to 33 or more, so one mass stands for them only roughly. The polaron's mass counts as no value, since at so strong a coupling it rises steeply with any error in α, and the carrier may trap itself.", "Each band within 0.12 eV of an edge is calculated out to 0.4 Å⁻¹ from it, and interpolated smoothly between the calculated directions. The conductivity mass is from the carriers' mean squared speed in those bands, by Boltzmann's weights. Their kT is set to two fifths of the phonons' energy, so that a parabolic band's current would be carried at that energy.", "For the coupling and the range of masses, a band is taken as a parabola in each direction, which understates α and the polaron's mass where it flattens further out. Where it doesn't reach the phonons' energy, the parabola is fitted where it comes nearest to that, and is rough. In the coupling, a split-off band counts by its Boltzmann factor at 300 K, or is left out if it's over 0.04 eV away and flat in some direction. A polaron's mass is the conductivity mass times the factor that Feynman's whole solution gives for the ellipsoid that best fits its band."]}, "run_times": {"this_property": ["r²SCAN DFPT Γ-point phonons, permittivity and Born charges with their ground state (16 atoms, 60 k-points, further k-points of its own for the field's response): 42 s on 16 vCPUs (AMD EPYC).", "r²SCAN single point with band energies, 2 runs (16 atoms, 36 k-points): 7 s (bands at 197 k-points) and 11 s (bands at 105 k-points) on 16 vCPUs (AMD EPYC).", "r²SCAN single point with band energies, 3 runs (16 atoms, 36 k-points): from 6 s (bands at 1 k-point) to 8 s (bands at 10 k-points) on 4 vCPUs (AMD EPYC), summing to 22 s.", "Together these used 17 vCPU-minutes."]}}